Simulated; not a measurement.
{"series": "In on C's site in different crystals, at a charge of +2, as a scatterer of heat", "what_changes": "the host, in order of its own conductivity", "about": "These values are gathered from the members' own records, and the series may have further members that aren't given here. A pair of members is compared in the methods that have both. The methods disagree on it if two put it in opposite orders, each by more than any stated margin, and it's otherwise too close to tell if one is within that margin. Signs are counted likewise. A percentage is null where the mean size is within the margin. Agreement between methods doesn't show that they're right.", "quantities": [{"quantity": "the thermal resistivity that 1e20 defects per cm³ add at 300 K, in m K/kW", "methods_and_checks": ["Each value is from VASP's force constants in that method, our T-matrix for one defect, and phono3py's Boltzmann equation, with our own sum over the three lowest branches. HSE06 and PBEsol take part of their force constants from r²SCAN, so the three aren't independent. Scattering by free carriers is left out, and for dopants that give them the measured added resistivity is typically four times r²SCAN's. For other impurities r²SCAN's is typically off by a factor of 1.6, either way. Both missed our pass mark of 1.5. Defects nearly always lower the conductivity, so the tally of signs says little here."], "members": [{"member": "4H-SiC", "note": "It's at 2b (0.3333, 0.6667, 0.4381).", "r²SCAN": 5.04, "HSE06": 5.0, "PBEsol": 5.19}, {"member": "3C-SiC", "r²SCAN": 4.14, "HSE06": 4.15, "PBEsol": 4.35}], "agreement": {"all methods": {"on_each_member's_sign": {"agree": 2, "disagree": 0}, "on_each_pair's_order": {"agree": 1, "disagree": 0}}, "HSE06 against r²SCAN": {"on_each_member's_sign": {"agree": 2, "disagree": 0}, "on_each_pair's_order": {"agree": 1, "disagree": 0}, "mean_difference": -0.015, "mean_absolute_difference_as_percent_of_the_mean_size": 0.5, "mean_absolute_difference_in_changes_between_members_as_percent_of_their_mean_size": 5.6}, "PBEsol against r²SCAN": {"on_each_member's_sign": {"agree": 2, "disagree": 0}, "on_each_pair's_order": {"agree": 1, "disagree": 0}, "mean_difference": 0.18, "mean_absolute_difference_as_percent_of_the_mean_size": 3.9, "mean_absolute_difference_in_changes_between_members_as_percent_of_their_mean_size": 6.7}}}, {"quantity": "the fall in the conductivity, as a mean over directions, at 300 K with 1e20 defects per cm³, in per cent", "methods_and_checks": ["Each value is from VASP's force constants in that method, our T-matrix for one defect, and phono3py's Boltzmann equation, with our own sum over the three lowest branches. HSE06 and PBEsol take part of their force constants from r²SCAN, so the three aren't independent. Scattering by free carriers is left out, and for dopants that give them the measured added resistivity is typically four times r²SCAN's. For other impurities r²SCAN's is typically off by a factor of 1.6, either way. Both missed our pass mark of 1.5. Defects nearly always lower the conductivity, so the tally of signs says little here."], "members": [{"member": "4H-SiC", "note": "It's at 2b (0.3333, 0.6667, 0.4381).", "r²SCAN": 67.5, "HSE06": 69.4, "PBEsol": 68.3}, {"member": "3C-SiC", "r²SCAN": 66.4, "HSE06": 68.2, "PBEsol": 66.8}], "agreement": {"margin": 1.0, "all methods": {"on_each_member's_sign": {"agree": 2, "disagree": 0}, "on_each_pair's_order": {"agree": 1, "disagree": 0}}, "HSE06 against r²SCAN": {"on_each_member's_sign": {"agree": 2, "disagree": 0}, "on_each_pair's_order": {"agree": 1, "disagree": 0}, "mean_difference": 1.85, "mean_absolute_difference_as_percent_of_the_mean_size": 2.8, "mean_absolute_difference_in_changes_between_members_as_percent_of_their_mean_size": 9.1}, "PBEsol against r²SCAN": {"on_each_member's_sign": {"agree": 2, "disagree": 0}, "on_each_pair's_order": {"agree": 1, "disagree": 0}, "mean_difference": 0.6, "mean_absolute_difference_as_percent_of_the_mean_size": 0.9, "mean_absolute_difference_in_changes_between_members_as_percent_of_their_mean_size": 36.4}}}, {"quantity": "the guest's mean stiffness against being moved alone, as a change in per cent from that of the atom that it replaces", "methods_and_checks": ["Each value is from VASP's force constants in that method, our T-matrix for one defect, and phono3py's Boltzmann equation, with our own sum over the three lowest branches. HSE06 and PBEsol take part of their force constants from r²SCAN, so the three aren't independent. Scattering by free carriers is left out, and for dopants that give them the measured added resistivity is typically four times r²SCAN's. For other impurities r²SCAN's is typically off by a factor of 1.6, either way. Both missed our pass mark of 1.5."], "members": [{"member": "4H-SiC", "note": "It's at 2b (0.3333, 0.6667, 0.4381).", "r²SCAN": -31.0, "HSE06": -34.0, "PBEsol": -35.0}, {"member": "3C-SiC", "r²SCAN": -32.0, "HSE06": -35.0, "PBEsol": -36.0}], "agreement": {"margin": 2.0, "all methods": {"on_each_member's_sign": {"agree": 2, "disagree": 0}, "on_each_pair's_order": {"agree": 0, "disagree": 0, "too_close_to_tell": 1}}, "HSE06 against r²SCAN": {"on_each_member's_sign": {"agree": 2, "disagree": 0}, "on_each_pair's_order": {"agree": 0, "disagree": 0, "too_close_to_tell": 1}, "mean_difference": -3.0, "mean_absolute_difference_as_percent_of_the_mean_size": 9.5, "mean_absolute_difference_in_changes_between_members_as_percent_of_their_mean_size": null}, "PBEsol against r²SCAN": {"on_each_member's_sign": {"agree": 2, "disagree": 0}, "on_each_pair's_order": {"agree": 0, "disagree": 0, "too_close_to_tell": 1}, "mean_difference": -4.0, "mean_absolute_difference_as_percent_of_the_mean_size": 12.7, "mean_absolute_difference_in_changes_between_members_as_percent_of_their_mean_size": null}}}]}